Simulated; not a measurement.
{"formula": "MnZrSe3", "space_group": "P2_1/m", "property": "effective masses", "method": {"name": "r²SCAN+rVV10 without spin–orbit coupling or phonons, as the bare bands' conductivity masses, averaged over each edge's carriers at 300 K", "program": "The DFT code and BoltzTraP2 26.3.1", "known_error": "We have no test on magnets, whose masses depend strongly on the functional."}, "notes": ["A carrier's mass is the harmonic mean over directions.", "The distance to the next band is the least at one k-point, among the states within 0.1 eV of the edge.", "The moments are held in their order, which a real crystal may have lost at 300 K. Another order, even of nearly the same energy, can halve or double a heavy mass.", "Coordinates of k are in the reciprocal axes of the conventional cell.", "The remaining notes are on the crystal's structure and ground state.", "A non-collinear magnetic order, of which none was calculated, may be lower.", "Without a U, the gap in r²SCAN+rVV10 of a compound with moments on an open d shell can be several times too narrow.", "r²SCAN+rVV10 can choose the wrong magnetic order, or give one to a crystal that really has none."], "caution": "Some of these results are doubtful; see the notes after them.", "structure": {"cell": {"a": 6.672, "b": 3.812, "c": 9.355, "beta": 101.24}, "sites": [["Mn", "2e", 0.2052, 0.25, 0.4767], ["Zr", "2e", 0.358, 0.25, 0.8348], ["Se", "2e", -0.0184, 0.25, 0.6782], ["Se", "2e", 0.5347, 0.25, 0.3462], ["Se", "2e", 0.7429, 0.25, -0.007]], "relaxed_in": "r²SCAN+rVV10", "starting_structure": "a calculated one from the Alexandria database"}, "values": {"electron_mass_mₑ": 0.59, "electron_masses_by_direction_mₑ": {"along b": 0.24, "at 6° from [101]": 1.8, "at 21° from a": 3.9}, "electron_density_of_states_mass_mₑ": 1.3, "effective_density_of_conduction_states_at_300_K_per_cm3": 3.6e+19, "conduction_bottom_at": "Γ", "distance_to_the_next_conduction_band_of_its_spin_eV": 0.33, "hole_mass_mₑ": 0.71, "hole_masses_by_direction_mₑ": {"at 14° from [10−1]": 0.38, "along b": 0.88, "at 6° from [101]": 2.0}, "hole_density_of_states_mass_mₑ": 1.6, "effective_density_of_valence_states_at_300_K_per_cm3": 5e+19, "valence_top_at": "zone-boundary point k = (0, 0, 0.5)", "distance_to_the_next_valence_band_of_its_spin_eV": 0.03}, "ground_state": {"method": "r²SCAN+rVV10", "program": "dft", "energy_above_hull_meV_per_atom": 39, "magnetic_order": "antiferromagnetic"}, "notes_on_the_results": {"notes": ["The gap of these bands, 0.35 eV, is well under HSE06's, 0.85, so a light band's mass is probably too light.", "The real crystal may be a metal, without these band edges.", "The remaining notes are on the crystal's structure and ground state.", "The crystal's relaxation moved far from the starting structure."]}, "run_times": {"this_property": ["r²SCAN+rVV10 single point with band energies, 6 runs (10 atoms, 180 k-points, spin-polarised): from 23 s (bands at 28 k-points) to 55 s (bands at 320 k-points) on 16 vCPUs (AMD EPYC), summing to 4.0 min.", "BoltzTraP2, band interpolation and Boltzmann transport (10 atoms, 10 bands, 605 irreducible k-points): 28 s on 4 vCPUs (AMD EPYC).", "Together these used 66 vCPU-minutes."]}}